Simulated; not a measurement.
{"formula": "RbSrCdCl5", "space_group": "C2/c", "property": "orbital make-up of the electronic states", "method": {"name": "r²SCAN+rVV10, with Löwdin's projections of the states", "program": "our DFT code", "known_error": "In our tests on 61 crystals, our DFT code and VASP agreed within 0.05 eV on a centre and 1 point on a share nine times in ten, but another choice of orbitals often changes a share by 10 to 60% of itself, and typically moves a centre by 0.1 eV, or by 0.3 for an early metal's d and 0.7 for a metal's p."}, "notes": ["Our DFT code projects the states on free atoms' orbitals, made orthogonal by Löwdin's method, and our own script averages over energy, so counts and shares are approximate.", "A shell's centre is the mean energy of the middle 80% of its filled states, over all its element's atoms, and its marks are the means around their 10% and 90% points. Its count includes its share of the bonds, so a formally empty shell has one too.", "In our tests against measurement (in arXiv:1505.05245 and arXiv:2007.11150), r²SCAN put the d states of Zn and Cd 1.6 to 3.2 eV too high.", "Energies are from the valence-band top, and states are counted down to −17 eV. A shell may have gaps between its marks, so its centre is a mean and needn't be a level. Weight in a distant band can pull a mark far out, and the centre too.", "The shares of the highest filled and the lowest empty state are means over any states that are degenerate with them. Those within 0.3 eV can differ, since a flatter band nearby can outweigh that state.", "The empty d shell of Sr is projected on for the shares, and not for the counts.", "The d shell of Sr is wide enough to take in part of the neighbours' states, so its weight in the filled states can be too high.", "These states are calculated without spin–orbit coupling, which would split Rb 4p.", "The remaining notes are on the crystal's structure and ground state.", "The gap of a halide in r²SCAN+rVV10 is typically 25 to 35% too narrow, by our tests."], "caution": "Some of these results are doubtful; see the notes after them.", "structure": {"cell": {"a": 9.07, "b": 12.563, "c": 9.943, "beta": 111.56}, "sites": [["Rb", "4e", 0, 0.3503, 0.25], ["Sr", "4a", 0, 0, 0], ["Cd", "4e", 0, 0.6808, 0.25], ["Cl", "4e", 0, 0.0982, 0.25], ["Cl", "8f", 0.1258, 0.2073, 0.6185], ["Cl", "8f", 0.1732, 0.4351, 0.9484]], "relaxed_in": "r²SCAN+rVV10", "starting_structure": "a calculated one from the Alexandria database"}, "values": {"filled_shells": {"Rb 4p": {"electrons_per_atom": 6.0, "centre_eV": -8.24, "lower_mark_eV": -8.3, "upper_mark_eV": -8.2}, "Cd 4d": {"electrons_per_atom": 10.0, "centre_eV": -6.34, "lower_mark_eV": -6.4, "upper_mark_eV": -5.7}, "Cl 3p": {"electrons_per_atom": 5.8, "centre_eV": -0.88, "lower_mark_eV": -2.1, "upper_mark_eV": -0.2}}, "shares_within_0.3_eV_of_the_valence_band_top_percent": {"Cl 3p": 97, "Sr 4d": 1, "Cd 4d": 1, "the rest": 1}, "shares_within_0.3_eV_of_the_conduction_band_bottom_percent": {"Cl 3p": 13, "Sr 4d": 3, "the rest": 85}, "shares_of_the_highest_filled_state_percent": {"Cl 3p": 98, "Cd 4d": 1, "the rest": 1}, "shares_of_the_lowest_empty_state_percent": {"Cl 3p": 10, "Sr 4d": 3, "the rest": 88}}, "ground_state": {"method": "r²SCAN+rVV10", "program": "our DFT code", "energy_above_hull_meV_per_atom": 95, "magnetic_order": "none"}, "notes_on_the_results": {"notes": ["The highest energy at which Rb 4p holds most of the states is −8.20 eV, and the next band begins 1.75 eV above that.", "The rest of the states lies in shells that aren't named, such as most elements' outer s, or in no orbital, as between the atoms. At the conduction-band bottom it is so large that the named shells are a poor description. Most metals' empty p shells aren't projected on, so their neighbours' counts and shares take in part of that weight."]}, "run_times": {"this_property": ["Our DFT code, r²SCAN+rVV10 single point with density of states, 2 runs (16 atoms, 48 k-points, 384-point k-mesh for the density of states): 47 to 52 s each on 16 vCPUs (Intel Xeon).", "Of these, the runs added for the analysis of the shells (methods run: r²SCAN+rVV10) used 13 vCPU-minutes.", "Of these, the runs added for the analysis of the band edges (methods run: r²SCAN+rVV10) used 14 vCPU-minutes.", "A calculation may also rest on runs that weren't added for it."]}}